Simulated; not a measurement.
{"series": "A dangling bond takes a halogen from a molecule (the etchant: SF₆; the atom's end groups: none; the atom's bonds to the solid: 3)", "what_changes": "the surface and its site", "about": "These values are gathered from the members' own records, and the series may have further members that aren't given here. A pair of members is compared in the methods that have both. The methods disagree on it if two put it in opposite orders, each by more than any stated margin, and it's otherwise too close to tell if one is within that margin. Signs are counted likewise. A percentage is null where the mean size is within the margin. Agreement between methods doesn't show that they're right.", "quantities": [{"quantity": "the barrier from the lowest earlier minimum on the surface to the saddle, in eV", "methods_and_checks": ["Plane-wave PAW DFT on slabs in VASP 6.6.1, with no zero-point terms. A learned potential proposed the structures, r²SCAN+rVV10 converged them, and any other method is a single point on those. For five abstractions of H from silanes and germane by H or Br atoms in the gas, whose measured activation energies are 0.03 to 0.22 eV, r²SCAN+rVV10 and HSE06-D3(BJ) gave no barrier, and CCSD(T) on r²SCAN+rVV10's paths was 67% too low, so all missed our mark. These checks, and any counts of repeated searches, are from calculations in our DFT code, another code. The quickest 26 of 28 steps that were searched afresh in both codes had the same sort of outcome, though in one a search found only a part of the path. Their r²SCAN+rVV10 barriers and other energies differed by a mean 0.018 eV (under 2%), and by at most 0.05 eV but for two reaction energies (0.13 and 0.28 eV), whose searches probably found different products. The other 2 weren't compared. RPBE has no dispersion term, so can put a state that dispersion binds, as it does a large adsorbed molecule, far too high. The methods' agreement is therefore also counted without it. A value “on a cluster” is a hybrid's on the slab, corrected to the named method on a cluster that is cut from it, and so isn't independent of that hybrid's."], "members": [{"member": "4H-SiC(0001), with one H on each top Si atom; site 1; (*C)₃Si", "note": "Its own record lists a doubt.", "r²SCAN+rVV10": 0.18, "HSE06-D3(BJ)": 0.34, "rev-vdW-DF2": -0.08, "RPBE": 0.16, "ωB97M-V on a cluster": 0.46}, {"member": "Si(100)-(2×1), with one Cl on each dimer atom; site 1; (*Si)₂(*SiCl)Si", "note": "Its own record lists a doubt.", "r²SCAN+rVV10": 0.35, "HSE06-D3(BJ)": 0.62, "rev-vdW-DF2": 0.1, "RPBE": 0.31, "ωB97M-V on a cluster": 0.76}, {"member": "Si(100)-(2×1), with one H on each dimer atom; site 1; (*Si)₂(*SiH)Si", "note": "Its own record lists a doubt.", "r²SCAN+rVV10": 0.4, "HSE06-D3(BJ)": 0.59, "rev-vdW-DF2": 0.08, "RPBE": -0.03, "ωB97M-V on a cluster": 0.73}, {"member": "Si(110), with one H on each top Si atom; site 1; (*Si)(*SiH)₂Si", "note": "Its own record lists a doubt.", "r²SCAN+rVV10": 0.31, "HSE06-D3(BJ)": 0.53, "rev-vdW-DF2": 0.01, "RPBE": 0.22, "ωB97M-V on a cluster": 0.66}, {"member": "Si(111), with one H on each top Si atom; site 1; (*Si)₃Si", "note": "Its own record lists a doubt.", "r²SCAN+rVV10": 0.32, "HSE06-D3(BJ)": 0.52, "rev-vdW-DF2": 0.01, "RPBE": 0.07, "ωB97M-V on a cluster": 0.65}, {"member": "Si₀.₅Ge₀.₅(100)-(2×1), with one H on each dimer atom; site 1; (*Ge)₂(*SiH)Ge", "note": "Its own record lists a doubt.", "r²SCAN+rVV10": 0.44, "HSE06-D3(BJ)": 0.67, "rev-vdW-DF2": 0.09, "RPBE": 0.03, "ωB97M-V on a cluster": 0.88}], "agreement": {"margin": 0.03, "all methods but RPBE and ωB97M-V on a cluster": {"on_each_member's_sign": {"agree": 3, "disagree": 1, "too_close_to_tell": 2}, "on_each_pair's_order": {"agree": 10, "disagree": 0, "too_close_to_tell": 5}}, "all methods": {"on_each_member's_sign": {"agree": 1, "disagree": 1, "too_close_to_tell": 4}, "on_each_pair's_order": {"agree": 3, "disagree": 9, "too_close_to_tell": 3}}, "HSE06-D3(BJ) against r²SCAN+rVV10": {"on_each_member's_sign": {"agree": 6, "disagree": 0}, "on_each_pair's_order": {"agree": 12, "disagree": 0, "too_close_to_tell": 3}, "mean_difference": 0.212, "mean_absolute_difference_as_percent_of_the_mean_size": 63.5, "mean_absolute_difference_in_changes_between_members_as_percent_of_their_mean_size": 43.1}, "rev-vdW-DF2 against r²SCAN+rVV10": {"on_each_member's_sign": {"agree": 3, "disagree": 1, "too_close_to_tell": 2}, "on_each_pair's_order": {"agree": 10, "disagree": 0, "too_close_to_tell": 5}, "mean_difference": -0.298, "mean_absolute_difference_as_percent_of_the_mean_size": 89.5, "mean_absolute_difference_in_changes_between_members_as_percent_of_their_mean_size": 43.1}, "RPBE against r²SCAN+rVV10": {"on_each_member's_sign": {"agree": 4, "disagree": 0, "too_close_to_tell": 2}, "on_each_pair's_order": {"agree": 4, "disagree": 9, "too_close_to_tell": 2}, "mean_difference": -0.207, "mean_absolute_difference_as_percent_of_the_mean_size": 62.0, "mean_absolute_difference_in_changes_between_members_as_percent_of_their_mean_size": 207.5}, "ωB97M-V on a cluster against r²SCAN+rVV10": {"on_each_member's_sign": {"agree": 6, "disagree": 0}, "on_each_pair's_order": {"agree": 12, "disagree": 0, "too_close_to_tell": 3}, "mean_difference": 0.357, "mean_absolute_difference_as_percent_of_the_mean_size": 107.0, "mean_absolute_difference_in_changes_between_members_as_percent_of_their_mean_size": 66.2}}}, {"quantity": "the largest rise on the whole way from the reactants to the products, any desorption included, in eV", "methods_and_checks": ["Plane-wave PAW DFT on slabs in VASP 6.6.1, with no zero-point terms. A learned potential proposed the structures, r²SCAN+rVV10 converged them, and any other method is a single point on those. For five abstractions of H from silanes and germane by H or Br atoms in the gas, whose measured activation energies are 0.03 to 0.22 eV, r²SCAN+rVV10 and HSE06-D3(BJ) gave no barrier, and CCSD(T) on r²SCAN+rVV10's paths was 67% too low, so all missed our mark. These checks, and any counts of repeated searches, are from calculations in our DFT code, another code. The quickest 26 of 28 steps that were searched afresh in both codes had the same sort of outcome, though in one a search found only a part of the path. Their r²SCAN+rVV10 barriers and other energies differed by a mean 0.018 eV (under 2%), and by at most 0.05 eV but for two reaction energies (0.13 and 0.28 eV), whose searches probably found different products. The other 2 weren't compared. RPBE has no dispersion term, so can put a state that dispersion binds, as it does a large adsorbed molecule, far too high. The methods' agreement is therefore also counted without it. A value “on a cluster” is a hybrid's on the slab, corrected to the named method on a cluster that is cut from it, and so isn't independent of that hybrid's."], "members": [{"member": "4H-SiC(0001), with one H on each top Si atom; site 1; (*C)₃Si", "note": "Its own record lists a doubt.", "r²SCAN+rVV10": 0.26, "HSE06-D3(BJ)": 0.34, "rev-vdW-DF2": 0.26, "RPBE": 0.16, "ωB97M-V on a cluster": 0.46}, {"member": "Si(100)-(2×1), with one Cl on each dimer atom; site 1; (*Si)₂(*SiCl)Si", "note": "Its own record lists a doubt.", "r²SCAN+rVV10": 0.35, "HSE06-D3(BJ)": 0.62, "rev-vdW-DF2": 0.27, "RPBE": 0.38, "ωB97M-V on a cluster": 0.76}, {"member": "Si(100)-(2×1), with one H on each dimer atom; site 1; (*Si)₂(*SiH)Si", "note": "Its own record lists a doubt.", "r²SCAN+rVV10": 0.4, "HSE06-D3(BJ)": 0.59, "rev-vdW-DF2": 0.31, "RPBE": 0.18, "ωB97M-V on a cluster": 0.73}, {"member": "Si(110), with one H on each top Si atom; site 1; (*Si)(*SiH)₂Si", "note": "Its own record lists a doubt.", "r²SCAN+rVV10": 0.31, "HSE06-D3(BJ)": 0.53, "rev-vdW-DF2": 0.28, "RPBE": 0.23, "ωB97M-V on a cluster": 0.66}, {"member": "Si(111), with one H on each top Si atom; site 1; (*Si)₃Si", "note": "Its own record lists a doubt.", "r²SCAN+rVV10": 0.32, "HSE06-D3(BJ)": 0.52, "rev-vdW-DF2": 0.28, "RPBE": 0.16, "ωB97M-V on a cluster": 0.65}, {"member": "Si₀.₅Ge₀.₅(100)-(2×1), with one H on each dimer atom; site 1; (*Ge)₂(*SiH)Ge", "note": "Its own record lists a doubt.", "r²SCAN+rVV10": 0.44, "HSE06-D3(BJ)": 0.67, "rev-vdW-DF2": 0.39, "RPBE": 0.19, "ωB97M-V on a cluster": 0.88}], "agreement": {"margin": 0.03, "all methods but RPBE and ωB97M-V on a cluster": {"on_each_member's_sign": {"agree": 6, "disagree": 0}, "on_each_pair's_order": {"agree": 6, "disagree": 0, "too_close_to_tell": 9}}, "all methods": {"on_each_member's_sign": {"agree": 6, "disagree": 0}, "on_each_pair's_order": {"agree": 0, "disagree": 4, "too_close_to_tell": 11}}, "HSE06-D3(BJ) against r²SCAN+rVV10": {"on_each_member's_sign": {"agree": 6, "disagree": 0}, "on_each_pair's_order": {"agree": 12, "disagree": 0, "too_close_to_tell": 3}, "mean_difference": 0.198, "mean_absolute_difference_as_percent_of_the_mean_size": 57.2, "mean_absolute_difference_in_changes_between_members_as_percent_of_their_mean_size": 90.8}, "rev-vdW-DF2 against r²SCAN+rVV10": {"on_each_member's_sign": {"agree": 6, "disagree": 0}, "on_each_pair's_order": {"agree": 7, "disagree": 0, "too_close_to_tell": 8}, "mean_difference": -0.0483, "mean_absolute_difference_as_percent_of_the_mean_size": 13.9, "mean_absolute_difference_in_changes_between_members_as_percent_of_their_mean_size": 50.8}, "RPBE against r²SCAN+rVV10": {"on_each_member's_sign": {"agree": 6, "disagree": 0}, "on_each_pair's_order": {"agree": 3, "disagree": 4, "too_close_to_tell": 8}, "mean_difference": -0.13, "mean_absolute_difference_as_percent_of_the_mean_size": 40.4, "mean_absolute_difference_in_changes_between_members_as_percent_of_their_mean_size": 156.7}, "ωB97M-V on a cluster against r²SCAN+rVV10": {"on_each_member's_sign": {"agree": 6, "disagree": 0}, "on_each_pair's_order": {"agree": 12, "disagree": 0, "too_close_to_tell": 3}, "mean_difference": 0.343, "mean_absolute_difference_as_percent_of_the_mean_size": 99.0, "mean_absolute_difference_in_changes_between_members_as_percent_of_their_mean_size": 121.7}}}, {"quantity": "the saddle's energy from the gas, in eV", "methods_and_checks": ["Plane-wave PAW DFT on slabs in VASP 6.6.1, with no zero-point terms. A learned potential proposed the structures, r²SCAN+rVV10 converged them, and any other method is a single point on those. For five abstractions of H from silanes and germane by H or Br atoms in the gas, whose measured activation energies are 0.03 to 0.22 eV, r²SCAN+rVV10 and HSE06-D3(BJ) gave no barrier, and CCSD(T) on r²SCAN+rVV10's paths was 67% too low, so all missed our mark. These checks, and any counts of repeated searches, are from calculations in our DFT code, another code. The quickest 26 of 28 steps that were searched afresh in both codes had the same sort of outcome, though in one a search found only a part of the path. Their r²SCAN+rVV10 barriers and other energies differed by a mean 0.018 eV (under 2%), and by at most 0.05 eV but for two reaction energies (0.13 and 0.28 eV), whose searches probably found different products. The other 2 weren't compared. RPBE has no dispersion term, so can put a state that dispersion binds, as it does a large adsorbed molecule, far too high. The methods' agreement is therefore also counted without it. A value “on a cluster” is a hybrid's on the slab, corrected to the named method on a cluster that is cut from it, and so isn't independent of that hybrid's."], "members": [{"member": "4H-SiC(0001), with one H on each top Si atom; site 1; (*C)₃Si", "note": "Its own record lists a doubt.", "r²SCAN+rVV10": 0.03, "HSE06-D3(BJ)": 0.18, "rev-vdW-DF2": -0.23, "RPBE": 0.15, "ωB97M-V on a cluster": 0.32}, {"member": "Si(100)-(2×1), with one Cl on each dimer atom; site 1; (*Si)₂(*SiCl)Si", "note": "Its own record lists a doubt.", "r²SCAN+rVV10": 0.12, "HSE06-D3(BJ)": 0.39, "rev-vdW-DF2": -0.11, "RPBE": 0.38, "ωB97M-V on a cluster": 0.55}, {"member": "Si(100)-(2×1), with one H on each dimer atom; site 1; (*Si)₂(*SiH)Si", "note": "Its own record lists a doubt.", "r²SCAN+rVV10": 0.16, "HSE06-D3(BJ)": 0.36, "rev-vdW-DF2": -0.15, "RPBE": 0.15, "ωB97M-V on a cluster": 0.51}, {"member": "Si(110), with one H on each top Si atom; site 1; (*Si)(*SiH)₂Si", "note": "Its own record lists a doubt.", "r²SCAN+rVV10": 0.13, "HSE06-D3(BJ)": 0.35, "rev-vdW-DF2": -0.17, "RPBE": 0.23, "ωB97M-V on a cluster": 0.5}, {"member": "Si(111), with one H on each top Si atom; site 1; (*Si)₃Si", "note": "Its own record lists a doubt.", "r²SCAN+rVV10": 0.14, "HSE06-D3(BJ)": 0.33, "rev-vdW-DF2": -0.17, "RPBE": 0.16, "ωB97M-V on a cluster": 0.47}, {"member": "Si₀.₅Ge₀.₅(100)-(2×1), with one H on each dimer atom; site 1; (*Ge)₂(*SiH)Ge", "note": "Its own record lists a doubt.", "r²SCAN+rVV10": 0.19, "HSE06-D3(BJ)": 0.42, "rev-vdW-DF2": -0.13, "RPBE": 0.19, "ωB97M-V on a cluster": 0.65}], "agreement": {"margin": 0.03, "all methods but RPBE and ωB97M-V on a cluster": {"on_each_member's_sign": {"agree": 0, "disagree": 6}, "on_each_pair's_order": {"agree": 7, "disagree": 1, "too_close_to_tell": 7}}, "all methods": {"on_each_member's_sign": {"agree": 0, "disagree": 6}, "on_each_pair's_order": {"agree": 3, "disagree": 3, "too_close_to_tell": 9}}, "HSE06-D3(BJ) against r²SCAN+rVV10": {"on_each_member's_sign": {"agree": 5, "disagree": 0, "too_close_to_tell": 1}, "on_each_pair's_order": {"agree": 7, "disagree": 0, "too_close_to_tell": 8}, "mean_difference": 0.21, "mean_absolute_difference_as_percent_of_the_mean_size": 163.6, "mean_absolute_difference_in_changes_between_members_as_percent_of_their_mean_size": 79.6}, "rev-vdW-DF2 against r²SCAN+rVV10": {"on_each_member's_sign": {"agree": 0, "disagree": 5, "too_close_to_tell": 1}, "on_each_pair's_order": {"agree": 7, "disagree": 1, "too_close_to_tell": 7}, "mean_difference": -0.288, "mean_absolute_difference_as_percent_of_the_mean_size": 224.7, "mean_absolute_difference_in_changes_between_members_as_percent_of_their_mean_size": 65.6}, "RPBE against r²SCAN+rVV10": {"on_each_member's_sign": {"agree": 5, "disagree": 0, "too_close_to_tell": 1}, "on_each_pair's_order": {"agree": 3, "disagree": 3, "too_close_to_tell": 9}, "mean_difference": 0.0817, "mean_absolute_difference_as_percent_of_the_mean_size": 66.2, "mean_absolute_difference_in_changes_between_members_as_percent_of_their_mean_size": 192.5}, "ωB97M-V on a cluster against r²SCAN+rVV10": {"on_each_member's_sign": {"agree": 5, "disagree": 0, "too_close_to_tell": 1}, "on_each_pair's_order": {"agree": 8, "disagree": 1, "too_close_to_tell": 6}, "mean_difference": 0.372, "mean_absolute_difference_as_percent_of_the_mean_size": 289.6, "mean_absolute_difference_in_changes_between_members_as_percent_of_their_mean_size": 125.8}}}, {"quantity": "the adsorption energy, in eV", "methods_and_checks": ["Plane-wave PAW DFT on slabs in VASP 6.6.1, with no zero-point terms. A learned potential proposed the structures, r²SCAN+rVV10 converged them, and any other method is a single point on those. For five abstractions of H from silanes and germane by H or Br atoms in the gas, whose measured activation energies are 0.03 to 0.22 eV, r²SCAN+rVV10 and HSE06-D3(BJ) gave no barrier, and CCSD(T) on r²SCAN+rVV10's paths was 67% too low, so all missed our mark. These checks, and any counts of repeated searches, are from calculations in our DFT code, another code. The quickest 26 of 28 steps that were searched afresh in both codes had the same sort of outcome, though in one a search found only a part of the path. Their r²SCAN+rVV10 barriers and other energies differed by a mean 0.018 eV (under 2%), and by at most 0.05 eV but for two reaction energies (0.13 and 0.28 eV), whose searches probably found different products. The other 2 weren't compared. RPBE has no dispersion term, so can put a state that dispersion binds, as it does a large adsorbed molecule, far too high. The methods' agreement is therefore also counted without it. A value “on a cluster” is a hybrid's on the slab, corrected to the named method on a cluster that is cut from it, and so isn't independent of that hybrid's."], "members": [{"member": "4H-SiC(0001), with one H on each top Si atom; site 1; (*C)₃Si", "note": "Its own record lists a doubt.", "r²SCAN+rVV10": -0.15, "HSE06-D3(BJ)": -0.17, "rev-vdW-DF2": -0.16, "RPBE": -0.01, "ωB97M-V on a cluster": -0.14}, {"member": "Si(100)-(2×1), with one Cl on each dimer atom; site 1; (*Si)₂(*SiCl)Si", "note": "Its own record lists a doubt.", "r²SCAN+rVV10": -0.23, "HSE06-D3(BJ)": -0.23, "rev-vdW-DF2": -0.22, "RPBE": 0.07, "ωB97M-V on a cluster": -0.21}, {"member": "Si(100)-(2×1), with one H on each dimer atom; site 1; (*Si)₂(*SiH)Si", "note": "Its own record lists a doubt.", "r²SCAN+rVV10": -0.24, "HSE06-D3(BJ)": -0.24, "rev-vdW-DF2": -0.22, "RPBE": 0.18, "ωB97M-V on a cluster": -0.22}, {"member": "Si(110), with one H on each top Si atom; site 1; (*Si)(*SiH)₂Si", "note": "Its own record lists a doubt.", "r²SCAN+rVV10": -0.18, "HSE06-D3(BJ)": -0.18, "rev-vdW-DF2": -0.18, "RPBE": 0.02, "ωB97M-V on a cluster": -0.16}, {"member": "Si(111), with one H on each top Si atom; site 1; (*Si)₃Si", "note": "Its own record lists a doubt.", "r²SCAN+rVV10": -0.19, "HSE06-D3(BJ)": -0.19, "rev-vdW-DF2": -0.18, "RPBE": 0.1, "ωB97M-V on a cluster": -0.17}, {"member": "Si₀.₅Ge₀.₅(100)-(2×1), with one H on each dimer atom; site 1; (*Ge)₂(*SiH)Ge", "note": "Its own record lists a doubt.", "r²SCAN+rVV10": -0.24, "HSE06-D3(BJ)": -0.25, "rev-vdW-DF2": -0.22, "RPBE": 0.16, "ωB97M-V on a cluster": -0.23}], "agreement": {"margin": 0.03, "all methods but RPBE and ωB97M-V on a cluster": {"on_each_member's_sign": {"agree": 6, "disagree": 0}, "on_each_pair's_order": {"agree": 9, "disagree": 0, "too_close_to_tell": 6}}, "all methods": {"on_each_member's_sign": {"agree": 0, "disagree": 4, "too_close_to_tell": 2}, "on_each_pair's_order": {"agree": 0, "disagree": 9, "too_close_to_tell": 6}}, "HSE06-D3(BJ) against r²SCAN+rVV10": {"on_each_member's_sign": {"agree": 6, "disagree": 0}, "on_each_pair's_order": {"agree": 9, "disagree": 0, "too_close_to_tell": 6}, "mean_difference": -0.005, "mean_absolute_difference_as_percent_of_the_mean_size": 2.4, "mean_absolute_difference_in_changes_between_members_as_percent_of_their_mean_size": 19.4}, "rev-vdW-DF2 against r²SCAN+rVV10": {"on_each_member's_sign": {"agree": 6, "disagree": 0}, "on_each_pair's_order": {"agree": 9, "disagree": 0, "too_close_to_tell": 6}, "mean_difference": 0.00833, "mean_absolute_difference_as_percent_of_the_mean_size": 5.7, "mean_absolute_difference_in_changes_between_members_as_percent_of_their_mean_size": 31.3}, "RPBE against r²SCAN+rVV10": {"on_each_member's_sign": {"agree": 0, "disagree": 4, "too_close_to_tell": 2}, "on_each_pair's_order": {"agree": 0, "disagree": 9, "too_close_to_tell": 6}, "mean_difference": 0.292, "mean_absolute_difference_as_percent_of_the_mean_size": 142.3, "mean_absolute_difference_in_changes_between_members_as_percent_of_their_mean_size": 300.0}, "ωB97M-V on a cluster against r²SCAN+rVV10": {"on_each_member's_sign": {"agree": 6, "disagree": 0}, "on_each_pair's_order": {"agree": 9, "disagree": 0, "too_close_to_tell": 6}, "mean_difference": 0.0167, "mean_absolute_difference_as_percent_of_the_mean_size": 8.1, "mean_absolute_difference_in_changes_between_members_as_percent_of_their_mean_size": 11.9}}}, {"quantity": "the reaction energy, in eV", "methods_and_checks": ["Plane-wave PAW DFT on slabs in VASP 6.6.1, with no zero-point terms. A learned potential proposed the structures, r²SCAN+rVV10 converged them, and any other method is a single point on those. For five abstractions of H from silanes and germane by H or Br atoms in the gas, whose measured activation energies are 0.03 to 0.22 eV, r²SCAN+rVV10 and HSE06-D3(BJ) gave no barrier, and CCSD(T) on r²SCAN+rVV10's paths was 67% too low, so all missed our mark. These checks, and any counts of repeated searches, are from calculations in our DFT code, another code. The quickest 26 of 28 steps that were searched afresh in both codes had the same sort of outcome, though in one a search found only a part of the path. Their r²SCAN+rVV10 barriers and other energies differed by a mean 0.018 eV (under 2%), and by at most 0.05 eV but for two reaction energies (0.13 and 0.28 eV), whose searches probably found different products. The other 2 weren't compared. RPBE has no dispersion term, so can put a state that dispersion binds, as it does a large adsorbed molecule, far too high. The methods' agreement is therefore also counted without it. A value “on a cluster” is a hybrid's on the slab, corrected to the named method on a cluster that is cut from it, and so isn't independent of that hybrid's."], "members": [{"member": "4H-SiC(0001), with one H on each top Si atom; site 1; (*C)₃Si", "note": "Its own record lists a doubt.", "r²SCAN+rVV10": -2.35, "HSE06-D3(BJ)": -2.25, "rev-vdW-DF2": -2.39, "RPBE": -2.41, "ωB97M-V on a cluster": -2.36}, {"member": "Si(100)-(2×1), with one Cl on each dimer atom; site 1; (*Si)₂(*SiCl)Si", "note": "Its own record lists a doubt.", "r²SCAN+rVV10": -1.47, "HSE06-D3(BJ)": -1.29, "rev-vdW-DF2": -1.58, "RPBE": -1.69, "ωB97M-V on a cluster": -1.34}, {"member": "Si(100)-(2×1), with one H on each dimer atom; site 1; (*Si)₂(*SiH)Si", "note": "Its own record lists a doubt.", "r²SCAN+rVV10": -1.52, "HSE06-D3(BJ)": -1.36, "rev-vdW-DF2": -1.65, "RPBE": -1.77, "ωB97M-V on a cluster": -1.41}, {"member": "Si(110), with one H on each top Si atom; site 1; (*Si)(*SiH)₂Si", "note": "Its own record lists a doubt.", "r²SCAN+rVV10": -1.52, "HSE06-D3(BJ)": -1.35, "rev-vdW-DF2": -1.65, "RPBE": -1.74, "ωB97M-V on a cluster": -1.4}, {"member": "Si(111), with one H on each top Si atom; site 1; (*Si)₃Si", "note": "Its own record lists a doubt.", "r²SCAN+rVV10": -1.52, "HSE06-D3(BJ)": -1.35, "rev-vdW-DF2": -1.65, "RPBE": -1.76, "ωB97M-V on a cluster": -1.4}, {"member": "Si₀.₅Ge₀.₅(100)-(2×1), with one H on each dimer atom; site 1; (*Ge)₂(*SiH)Ge", "note": "Its own record lists a doubt.", "r²SCAN+rVV10": -0.57, "HSE06-D3(BJ)": -0.44, "rev-vdW-DF2": -0.71, "RPBE": -0.86, "ωB97M-V on a cluster": -0.38}], "agreement": {"margin": 0.03, "all methods but RPBE and ωB97M-V on a cluster": {"on_each_member's_sign": {"agree": 6, "disagree": 0}, "on_each_pair's_order": {"agree": 12, "disagree": 0, "too_close_to_tell": 3}}, "all methods": {"on_each_member's_sign": {"agree": 6, "disagree": 0}, "on_each_pair's_order": {"agree": 12, "disagree": 0, "too_close_to_tell": 3}}, "HSE06-D3(BJ) against r²SCAN+rVV10": {"on_each_member's_sign": {"agree": 6, "disagree": 0}, "on_each_pair's_order": {"agree": 12, "disagree": 0, "too_close_to_tell": 3}, "mean_difference": 0.152, "mean_absolute_difference_as_percent_of_the_mean_size": 10.2, "mean_absolute_difference_in_changes_between_members_as_percent_of_their_mean_size": 5.9}, "rev-vdW-DF2 against r²SCAN+rVV10": {"on_each_member's_sign": {"agree": 6, "disagree": 0}, "on_each_pair's_order": {"agree": 12, "disagree": 0, "too_close_to_tell": 3}, "mean_difference": -0.113, "mean_absolute_difference_as_percent_of_the_mean_size": 7.6, "mean_absolute_difference_in_changes_between_members_as_percent_of_their_mean_size": 6.2}, "RPBE against r²SCAN+rVV10": {"on_each_member's_sign": {"agree": 6, "disagree": 0}, "on_each_pair's_order": {"agree": 12, "disagree": 0, "too_close_to_tell": 3}, "mean_difference": -0.213, "mean_absolute_difference_as_percent_of_the_mean_size": 14.3, "mean_absolute_difference_in_changes_between_members_as_percent_of_their_mean_size": 13.9}, "ωB97M-V on a cluster against r²SCAN+rVV10": {"on_each_member's_sign": {"agree": 6, "disagree": 0}, "on_each_pair's_order": {"agree": 12, "disagree": 0, "too_close_to_tell": 3}, "mean_difference": 0.11, "mean_absolute_difference_as_percent_of_the_mean_size": 7.6, "mean_absolute_difference_in_changes_between_members_as_percent_of_their_mean_size": 11.7}}}]}